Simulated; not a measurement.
{"material": "V₂B₃ on Si(110)", "family": "metallic compounds on silicon and germanium", "design": {"semiconductor": "Si", "face": "(110)", "contact": "V2B3"}, "name": "V₂B₃ on Si(110)", "semiconductor": "Si", "semiconductor_face": "(110)", "contact": "V2B3", "contact_structure": "relaxed from COD 1510956", "contact_space_group": "Cmcm", "spin": "none, so any magnetic order is left out", "terminating_element": null, "segregated_element": null, "method": "Periodic cells of alternating semiconductor and contact, each with two interfaces and its own orientation of the contact, which takes the strain. The learned potential PET-MAD chose each cell's endings and arrangement. Our DFT code then relaxed all but the semiconductor's middle in r²SCAN (PAW, 480 eV). A barrier joins r²SCAN's Fermi level to the bulk's HSE06 band edges through the electrostatic potential in that middle, with spin–orbit coupling in the valence edge. It and the interface energy are means of the cell's two interfaces. The interface energy is against the bulk semiconductor and the strained contact, whose strain energy is the learned potential's, at the chemical potentials given, which are in the middle of any range that is left free, and against the pure element for any added atoms. That with no reservoir has each cell at the potentials that favour it least, of those that the two crystals allow. A relaxation has settled once its forces are under 0.12 eV/Å and the next step promises under 0.03 eV, or once they are under 0.35 eV/Å and two steps have gained under 0.03 eV.", "check_against_measurements": {"summary": "This method failed its comparison with measurements on such contacts. Against published barriers of 12 compound contacts on Si and Ge, half of them sputtered nitrides and most with one reading, it was 0.30 eV off (root mean square). The difference between two contacts was 0.36 eV off, which is worse than the 0.26 eV of predicting none, and had the right sign in only 7 of 18 pairs that differ by 0.2 eV or more. Three of the nitrides, including the worst miss, had an amorphous layer at the interface, which the calculation lacks, but it fails without them too. SiGe and interface energies are unchecked. So these values are this method's, and aren't known to be a real contact's.", "properties": {}}, "notes": ["with one cell, the barrier is that of the arrangement found, and another search could give a different one", "every interface is clean and at 0 K; the search lets the outer 3 to 4 Å of each crystal mix, which for a reactive metal can take up most or all of the contact, as that may be only 11 Å thick", "the search is short and can miss the lowest arrangement, and the barriers have no image lowering or band bending", "the k-mesh is shifted to leave out the zone's centre, so states at a band's very edge aren't sampled; a negative barrier means that the Fermi level lies in the band, and its size is rough", "VASP supplied the band edges' small steps from the k-mesh to the true extrema, and the spin–orbit shift"], "electron_barrier_eV": 0.58, "hole_barrier_eV": 0.54, "hse06_band_gap_eV": 1.12, "interface_energy_J_per_m2": 1.33, "interface_energy_with_no_reservoir_J_per_m2": 2.64, "values_are": "means over the cells", "cells_without_a_result": 0, "barrier_standard_error_eV": 0.14, "barrier_standard_error_is": "from the 0.14 eV by which such a contact's cells usually scatter", "chemical_potentials_against_the_elements_eV": {"Si": 0.0, "V": -1.06, "B": -0.71}, "cells": [{"contact_face": "(010)", "contact_strains_percent": [3.9, -0.3], "area_angstrom2": 83.7, "formula": "B90Si105V73", "electron_barrier_eV": 0.58, "hole_barrier_eV": 0.54, "interface_energy_J_per_m2": 1.33, "rough_electron_barriers_at_the_semiconductors_upper_and_lower_faces_from_the_field_in_its_middle_eV": [0.64, 0.53], "k_mesh": [4, 4, 1], "largest_force_eV_per_angstrom": 0.088, "relaxation_settled": true, "thickest_mixed_layer_angstrom": 0.1, "contact_atoms": 163, "contact_atoms_over_3.6_angstrom_from_the_semiconductors": 108, "structure_from_the_learned_potential": {"lattice_angstrom": [[7.693, 5.44, 0.0], [-7.693, 5.44, 0.0], [-3.223, -0.92, 41.954]], "species": ["V", "V", "V", "V", "V", "V", "V", "V", "V", "B", "B", "B", "B", "B", "B", "B", "B", "B", "B", "B", "B", "B", "B", "B", "B", "B", "B", "V", "V", "V", "V", "V", "V", "V", "V", "V", "Si", "Si", "Si", "Si", "Si", "Si", "V", "Si", "Si", "Si", "Si", "Si", "Si", "Si", "Si", "Si", "Si", "Si", "Si", "Si", "Si", "Si", "Si", "Si", "Si", "Si", "Si", "Si", "Si", "Si", "Si", "Si", "Si", "Si", "Si", "Si", "Si", "Si", "Si", "Si", "Si", "Si", "Si", "Si", "Si", "Si", "Si", "Si", "Si", "Si", "Si", "Si", "Si", "Si", "Si", "Si", "Si", "Si", "Si", "Si", "Si", "Si", "Si", "Si", "Si", "Si", "Si", "Si", "Si", "Si", "Si", "Si", "Si", "Si", "Si", "Si", "Si", "Si", "Si", "Si", "Si", "Si", "Si", "Si", "Si", "Si", "Si", "Si", "Si", "Si", "Si", "Si", "Si", "Si", "Si", "Si", "Si", "Si", "Si", "Si", "Si", "Si", "Si", "Si", "Si", "Si", "V", "V", "V", "V", "V", "V", "V", "V", "V", "B", "B", "B", "B", "B", "B", "B", "B", "B", "B", "B", "B", "B", "B", "B", "B", "B", "B", "V", "V", "V", "V", "V", "V", "V", "V", "V", "V", "V", "V", "V", "V", "V", "V", "V", "V", "B", "B", "B", "B", "B", "B", "B", "B", "B", "B", "B", "B", "B", "B", "B", "B", "B", "B", "V", "V", "V", "V", "V", "V", "V", "V", "V", "B", "B", "B", "B", "B", "B", "B", "B", "B", "B", "B", "B", "B", "B", "B", "B", "B", "B", "V", "V", "V", "V", "V", "V", "V", "V", "V", "B", "B", "B", "B", "B", "B", "B", "B", "B", "B", "B", "B", "B", "B", "B", "B", "B", "B", "V", "V", "V", "V", "V", "V", "V", "V", "V"], "cartesian_positions_angstrom": [[1.605, 5.217, -15.611], [4.18, 7.036, -15.611], [-0.953, 3.407, -15.604], [-0.105, 7.641, -15.6], [5.891, 4.612, -15.6], [3.32, 2.797, -15.596], [-5.227, 4.016, -15.596], [0.761, 0.985, -15.59], [-2.668, 5.828, -15.589], [3.746, 4.914, -14.966], [2.041, 7.338, -14.966], [-0.54, 5.515, -14.944], [-1.365, 1.298, -14.944], [1.177, 3.1, -14.933], [-3.083, 3.713, -14.932], [-2.241, 7.948, -14.927], [0.335, 9.744, -14.926], [-4.8, 6.126, -14.914], [-2.225, 2.502, -14.0], [0.32, 4.311, -13.999], [-1.394, 6.729, -14.0], [7.181, 5.524, -13.999], [2.893, 6.126, -13.991], [2.029, 1.894, -13.986], [-3.936, 4.919, -13.984], [4.597, 3.722, -13.977], [1.19, 8.531, -13.978], [0.764, 6.414, -13.333], [5.022, 5.837, -13.333], [3.32, 8.21, -13.284], [2.464, 4.041, -13.282], [-0.954, 8.845, -13.242], [-3.526, 7.06, -13.243], [-6.071, 5.19, -13.24], [-0.113, 2.212, -13.232], [-1.792, 4.598, -13.23], [7.14, 5.483, -11.871], [-1.353, 6.773, -11.871], [2.006, 1.995, -11.836], [-3.906, 4.818, -11.835], [-2.324, 2.394, -11.776], [0.418, 4.423, -11.773], [2.893, 6.127, -11.761], [1.288, 8.3, -11.755], [4.5, 3.952, -11.751], [1.827, 6.889, -9.649], [3.958, 5.367, -9.648], [-5.743, 6.829, -9.57], [-3.856, 5.429, -9.569], [-1.817, 6.589, -9.571], [-0.089, 0.228, -9.569], [0.113, 5.28, -9.532], [-2.02, 1.538, -9.534], [-1.888, 8.137, -7.77], [-0.023, 9.553, -7.773], [1.911, 8.193, -7.702], [3.872, 4.058, -7.704], [1.963, 2.713, -7.651], [-3.873, 4.098, -7.654], [-1.956, 2.791, -7.6], [0.045, 4.02, -7.603], [1.927, 6.809, -5.781], [-1.912, 6.816, -5.792], [-1.925, 1.348, -5.754], [1.927, 1.343, -5.751], [-3.844, 5.461, -5.749], [-0.004, -0.013, -5.79], [0.01, 5.455, -5.752], [3.851, 5.435, -5.779], [-3.846, 4.08, -3.846], [0.0, 9.519, -3.846], [0.0, 4.08, -3.846], [3.846, 4.08, -3.846], [-1.923, 8.159, -3.846], [1.923, 2.72, -3.846], [1.923, 8.159, -3.846], [-1.923, 2.72, -3.846], [-1.923, 6.8, -1.923], [1.923, 1.36, -1.923], [1.923, 6.8, -1.923], [-1.923, 1.36, -1.923], [-7.693, 5.44, -1.923], [3.846, 5.44, -1.923], [-3.846, 5.44, -1.923], [0.0, 5.44, -1.923], [0.0, 9.519, 0.0], [3.846, 4.08, 0.0], [-3.846, 4.08, 0.0], [0.0, 4.08, 0.0], [1.923, 2.72, 0.0], [-1.923, 2.72, 0.0], [-1.923, 8.159, 0.0], [1.923, 8.159, 0.0], [1.923, 1.36, 1.923], [-1.923, 1.36, 1.923], [-1.923, 6.8, 1.923], [1.923, 6.8, 1.923], [3.846, 5.44, 1.923], [0.0, 5.44, 1.923], [-7.693, 5.44, 1.923], [-3.846, 5.44, 1.923], [3.846, 4.08, 3.846], [0.0, 4.08, 3.846], [0.0, 9.519, 3.846], [-3.846, 4.08, 3.846], [-1.923, 2.72, 3.846], [1.923, 8.159, 3.846], [1.923, 2.72, 3.846], [-1.923, 8.159, 3.846], [-1.939, 1.344, 5.748], [1.917, 6.786, 5.756], [1.938, 1.343, 5.761], [-1.93, 6.828, 5.815], [-0.004, 5.449, 5.757], [-3.838, 5.449, 5.751], [3.845, 5.408, 5.816], [-0.02, 0.012, 5.764], [0.07, 3.992, 7.597], [1.839, 8.238, 7.599], [-3.862, 4.034, 7.618], [-1.922, 2.756, 7.616], [-0.073, 9.561, 7.704], [1.982, 2.67, 7.703], [3.834, 4.095, 7.824], [-1.924, 8.135, 7.826], [1.732, 7.002, 9.543], [0.169, 5.216, 9.547], [-1.794, 6.49, 9.577], [3.699, 5.736, 9.577], [-3.803, 5.277, 9.573], [-5.701, 6.672, 9.567], [-0.085, 0.117, 9.57], [-1.983, 1.509, 9.57], [1.448, 8.089, 11.756], [0.458, 4.129, 11.757], [-2.056, 2.266, 11.819], [-3.729, 4.516, 11.82], [-2.895, 8.828, 11.86], [2.173, 1.632, 11.865], [-0.266, 10.592, 11.866], [-1.259, 6.542, 11.878], [3.158, 5.683, 11.878], [0.078, 1.907, 13.255], [-5.869, 4.874, 13.253], [3.522, 7.888, 13.252], [-1.62, 4.334, 13.253], [2.628, 3.683, 13.277], [-0.727, 8.54, 13.277], [0.95, 6.11, 13.288], [5.268, 5.509, 13.295], [-3.366, 6.711, 13.298], [-2.895, 8.832, 13.981], [0.508, 4.008, 13.986], [1.394, 8.215, 13.987], [-2.037, 2.189, 13.994], [-3.754, 4.595, 13.993], [-0.309, 10.653, 14.006], [3.1, 5.797, 14.008], [-5.48, 7.012, 14.007], [-1.197, 6.428, 14.01], [-2.895, 3.392, 14.93], [1.364, 2.792, 14.937], [0.54, 9.433, 14.936], [-1.174, 0.984, 14.939], [2.242, 7.012, 14.938], [-0.338, 5.212, 14.938], [-4.616, 5.801, 14.939], [3.948, 4.594, 14.947], [-2.044, 7.631, 14.948], [-1.605, 9.74, 15.601], [-4.184, 7.924, 15.602], [-0.762, 3.097, 15.601], [-6.741, 6.112, 15.602], [-5.027, 3.688, 15.601], [1.802, 4.901, 15.604], [0.102, 7.323, 15.604], [4.378, 6.714, 15.605], [-2.475, 5.511, 15.605], [2.236, 7.019, 17.266], [-0.332, 5.209, 17.266], [-2.895, 3.394, 17.264], [0.528, 9.438, 17.265], [-2.041, 7.625, 17.266], [-4.606, 5.81, 17.265], [-1.184, 0.977, 17.265], [3.945, 4.602, 17.266], [1.376, 2.79, 17.265], [1.807, 4.904, 17.898], [-0.758, 3.092, 17.897], [4.373, 6.717, 17.898], [0.098, 7.322, 17.898], [-2.468, 5.509, 17.898], [-5.03, 3.695, 17.897], [-1.61, 9.74, 17.897], [-4.178, 7.926, 17.897], [-6.74, 6.113, 17.898], [0.952, 6.113, 18.832], [-1.614, 4.3, 18.831], [3.517, 7.926, 18.831], [-0.757, 8.531, 18.831], [-3.324, 6.717, 18.831], [-5.886, 4.904, 18.832], [5.227, 5.508, 18.831], [2.66, 3.694, 18.831], [0.096, 1.882, 18.832], [3.09, 5.81, 19.7], [0.524, 3.997, 19.699], [-2.039, 2.184, 19.699], [1.38, 8.228, 19.699], [-1.185, 6.415, 19.7], [-3.749, 4.601, 19.699], [-0.329, 10.645, 19.7], [-2.894, 8.832, 19.7], [-5.459, 7.019, 19.7], [0.952, 6.113, 20.549], [-1.613, 4.299, 20.549], [3.517, 7.926, 20.549], [-0.757, 8.531, 20.549], [-3.322, 6.717, 20.549], [-5.886, 4.904, 20.549], [5.227, 5.508, 20.549], [2.662, 3.695, 20.548], [0.097, 1.882, 20.549], [1.807, 4.904, 21.408], [-0.758, 3.09, 21.408], [4.372, 6.717, 21.408], [0.098, 7.322, 21.408], [-2.468, 5.508, 21.408], [-5.032, 3.695, 21.409], [-1.612, 9.739, 21.409], [-4.177, 7.926, 21.409], [-6.741, 6.112, 21.409], [-0.33, 5.206, 22.256], [-2.894, 3.392, 22.257], [2.235, 7.019, 22.257], [-2.039, 7.624, 22.256], [-4.604, 5.81, 22.257], [0.525, 9.437, 22.257], [3.945, 4.601, 22.257], [1.38, 2.787, 22.257], [-1.184, 0.974, 22.258], [1.809, 4.903, 23.125], [-0.759, 3.088, 23.126], [4.372, 6.716, 23.126], [0.099, 7.323, 23.126], [-2.469, 5.508, 23.125], [-5.032, 3.695, 23.126], [-1.611, 9.739, 23.128], [-4.176, 7.925, 23.128], [-6.742, 6.111, 23.128], [0.954, 6.113, 24.056], [-1.614, 4.298, 24.056], [3.516, 7.925, 24.058], [-0.756, 8.531, 24.061], [-3.323, 6.716, 24.06], [-5.887, 4.904, 24.062], [5.228, 5.507, 24.062], [2.663, 3.695, 24.06], [0.096, 1.88, 24.061], [0.527, 3.996, 24.687], [-2.04, 2.181, 24.693], [3.092, 5.809, 24.691], [-1.186, 6.415, 24.687], [-3.751, 4.602, 24.691], [1.38, 8.23, 24.693], [-2.891, 8.833, 24.694], [-5.461, 7.018, 24.695], [-0.33, 10.645, 24.699]]}, "structure_relaxed_in_r2scan": {"lattice_angstrom": [[7.693, 5.44, 0.0], [-7.693, 5.44, 0.0], [-3.219, -0.918, 41.97]], "species": ["V", "V", "V", "V", "V", "V", "V", "V", "V", "B", "B", "B", "B", "B", "B", "B", "B", "B", "B", "B", "B", "B", "B", "B", "B", "B", "B", "V", "V", "V", "V", "V", "V", "V", "V", "V", "Si", "Si", "Si", "Si", "Si", "Si", "V", "Si", "Si", "Si", "Si", "Si", "Si", "Si", "Si", "Si", "Si", "Si", "Si", "Si", "Si", "Si", "Si", "Si", "Si", "Si", "Si", "Si", "Si", "Si", "Si", "Si", "Si", "Si", "Si", "Si", "Si", "Si", "Si", "Si", "Si", "Si", "Si", "Si", "Si", "Si", "Si", "Si", "Si", "Si", "Si", "Si", "Si", "Si", "Si", "Si", "Si", "Si", "Si", "Si", "Si", "Si", "Si", "Si", "Si", "Si", "Si", "Si", "Si", "Si", "Si", "Si", "Si", "Si", "Si", "Si", "Si", "Si", "Si", "Si", "Si", "Si", "Si", "Si", "Si", "Si", "Si", "Si", "Si", "Si", "Si", "Si", "Si", "Si", "Si", "Si", "Si", "Si", "Si", "Si", "Si", "Si", "Si", "Si", "Si", "Si", "V", "V", "V", "V", "V", "V", "V", "V", "V", "B", "B", "B", "B", "B", "B", "B", "B", "B", "B", "B", "B", "B", "B", "B", "B", "B", "B", "V", "V", "V", "V", "V", "V", "V", "V", "V", "V", "V", "V", "V", "V", "V", "V", "V", "V", "B", "B", "B", "B", "B", "B", "B", "B", "B", "B", "B", "B", "B", "B", "B", "B", "B", "B", "V", "V", "V", "V", "V", "V", "V", "V", "V", "B", "B", "B", "B", "B", "B", "B", "B", "B", "B", "B", "B", "B", "B", "B", "B", "B", "B", "V", "V", "V", "V", "V", "V", "V", "V", "V", "B", "B", "B", "B", "B", "B", "B", "B", "B", "B", "B", "B", "B", "B", "B", "B", "B", "B", "V", "V", "V", "V", "V", "V", "V", "V", "V"], "cartesian_positions_angstrom": [[1.6, 5.217, -15.627], [4.18, 7.033, -15.627], [-0.956, 3.406, -15.612], [-0.112, 7.636, -15.61], [5.892, 4.614, -15.61], [3.312, 2.798, -15.602], [-5.224, 4.013, -15.602], [0.76, 0.98, -15.595], [-2.672, 5.83, -15.595], [3.747, 4.914, -14.983], [2.033, 7.336, -14.983], [-0.543, 5.513, -14.959], [-1.369, 1.298, -14.96], [1.17, 3.098, -14.948], [-3.082, 3.713, -14.948], [-2.246, 7.949, -14.932], [0.334, 9.741, -14.932], [-4.802, 6.125, -14.915], [-2.232, 2.499, -14.004], [0.32, 4.312, -14.003], [-1.398, 6.725, -14.002], [7.179, 5.526, -14.002], [2.89, 6.125, -14.018], [2.016, 1.89, -13.98], [-3.928, 4.921, -13.98], [4.597, 3.728, -13.987], [1.184, 8.523, -13.987], [0.758, 6.409, -13.327], [5.022, 5.841, -13.327], [3.324, 8.201, -13.292], [2.457, 4.049, -13.291], [-0.957, 8.845, -13.234], [-3.543, 7.07, -13.242], [-6.062, 5.181, -13.242], [-0.124, 2.215, -13.242], [-1.788, 4.594, -13.242], [7.164, 5.477, -11.88], [-1.385, 6.774, -11.879], [2.0, 2.022, -11.828], [-3.912, 4.788, -11.829], [-2.34, 2.42, -11.783], [0.428, 4.389, -11.783], [2.892, 6.125, -11.765], [1.297, 8.304, -11.764], [4.484, 3.947, -11.764], [1.779, 6.923, -9.684], [4.0, 5.321, -9.684], [-5.744, 6.834, -9.562], [-3.865, 5.412, -9.562], [-1.822, 6.581, -9.575], [-0.095, 0.225, -9.576], [0.111, 5.248, -9.545], [-2.027, 1.558, -9.545], [-1.894, 8.136, -7.777], [-0.024, 9.547, -7.778], [1.914, 8.179, -7.709], [3.86, 4.064, -7.709], [1.958, 2.709, -7.64], [-3.876, 4.095, -7.641], [-1.96, 2.786, -7.596], [0.042, 4.018, -7.596], [1.921, 6.806, -5.782], [-1.916, 6.818, -5.796], [-1.923, 1.347, -5.75], [1.926, 1.34, -5.746], [-3.846, 5.461, -5.745], [-0.004, -0.017, -5.796], [0.003, 5.455, -5.75], [3.851, 5.436, -5.78], [-3.846, 4.08, -3.846], [0.0, 9.519, -3.846], [0.0, 4.08, -3.846], [3.846, 4.08, -3.846], [-1.923, 8.159, -3.846], [1.923, 2.72, -3.846], [1.923, 8.159, -3.846], [-1.923, 2.72, -3.846], [-1.923, 6.8, -1.923], [1.923, 1.36, -1.923], [1.923, 6.8, -1.923], [-1.923, 1.36, -1.923], [-7.693, 5.44, -1.923], [3.846, 5.44, -1.923], [-3.846, 5.44, -1.923], [0.0, 5.44, -1.923], [0.0, 9.519, 0.0], [3.846, 4.08, 0.0], [-3.846, 4.08, 0.0], [0.0, 4.08, 0.0], [1.923, 2.72, 0.0], [-1.923, 2.72, 0.0], [-1.923, 8.159, 0.0], [1.923, 8.159, 0.0], [1.923, 1.36, 1.923], [-1.923, 1.36, 1.923], [-1.923, 6.8, 1.923], [1.923, 6.8, 1.923], [3.846, 5.44, 1.923], [0.0, 5.44, 1.923], [-7.693, 5.44, 1.923], [-3.846, 5.44, 1.923], [3.846, 4.08, 3.846], [0.0, 4.08, 3.846], [0.0, 9.519, 3.846], [-3.846, 4.08, 3.846], [-1.923, 2.72, 3.846], [1.923, 8.159, 3.846], [1.923, 2.72, 3.846], [-1.923, 8.159, 3.846], [-1.941, 1.35, 5.746], [1.922, 6.784, 5.753], [1.943, 1.337, 5.754], [-1.93, 6.832, 5.818], [-0.002, 5.453, 5.754], [-3.833, 5.448, 5.746], [3.849, 5.406, 5.818], [-0.024, 0.022, 5.754], [0.082, 3.995, 7.588], [1.834, 8.242, 7.588], [-3.862, 4.033, 7.608], [-1.914, 2.764, 7.609], [-0.072, 9.568, 7.682], [1.988, 2.668, 7.683], [3.832, 4.103, 7.831], [-1.916, 8.134, 7.831], [1.716, 7.045, 9.551], [0.197, 5.19, 9.551], [-1.773, 6.491, 9.576], [3.686, 5.745, 9.577], [-3.795, 5.278, 9.556], [-5.696, 6.685, 9.558], [-0.084, 0.11, 9.557], [-1.984, 1.517, 9.556], [1.419, 8.114, 11.761], [0.487, 4.12, 11.761], [-2.059, 2.263, 11.808], [-3.725, 4.529, 11.807], [-2.896, 8.834, 11.814], [2.205, 1.677, 11.852], [-0.293, 10.552, 11.851], [-1.271, 6.568, 11.876], [3.179, 5.659, 11.875], [0.076, 1.91, 13.251], [-5.86, 4.88, 13.25], [3.521, 7.897, 13.248], [-1.613, 4.334, 13.248], [2.624, 3.699, 13.302], [-0.718, 8.53, 13.302], [0.953, 6.115, 13.28], [5.267, 5.514, 13.304], [-3.359, 6.716, 13.306], [-2.893, 8.835, 13.982], [0.511, 4.01, 13.985], [1.396, 8.221, 13.984], [-2.037, 2.191, 13.982], [-3.748, 4.599, 13.982], [-0.305, 10.652, 13.997], [3.096, 5.805, 14.013], [-5.48, 7.017, 13.998], [-1.189, 6.425, 14.014], [-2.893, 3.395, 14.936], [1.365, 2.794, 14.951], [0.543, 9.436, 14.95], [-1.175, 0.984, 14.944], [2.24, 7.017, 14.949], [-0.333, 5.212, 14.95], [-4.611, 5.806, 14.945], [3.952, 4.597, 14.959], [-2.044, 7.633, 14.959], [-1.6, 9.746, 15.614], [-4.186, 7.924, 15.614], [-0.762, 3.096, 15.603], [-6.74, 6.115, 15.601], [-5.024, 3.692, 15.603], [1.803, 4.905, 15.616], [0.104, 7.326, 15.616], [4.38, 6.718, 15.611], [-2.473, 5.511, 15.611], [2.236, 7.02, 17.271], [-0.33, 5.208, 17.273], [-2.893, 3.395, 17.265], [0.528, 9.438, 17.268], [-2.04, 7.625, 17.272], [-4.603, 5.813, 17.266], [-1.182, 0.976, 17.265], [3.946, 4.604, 17.272], [1.379, 2.79, 17.269], [1.808, 4.905, 17.907], [-0.758, 3.092, 17.903], [4.374, 6.719, 17.906], [0.099, 7.324, 17.907], [-2.468, 5.51, 17.906], [-5.029, 3.697, 17.903], [-1.609, 9.742, 17.907], [-4.177, 7.927, 17.906], [-6.74, 6.114, 17.906], [0.954, 6.115, 18.838], [-1.612, 4.301, 18.837], [3.518, 7.928, 18.837], [-0.755, 8.533, 18.837], [-3.322, 6.719, 18.837], [-5.884, 4.905, 18.837], [5.229, 5.51, 18.838], [2.662, 3.696, 18.837], [0.097, 1.884, 18.837], [3.091, 5.812, 19.705], [0.527, 3.997, 19.706], [-2.037, 2.185, 19.707], [1.38, 8.23, 19.707], [-1.184, 6.418, 19.707], [-3.75, 4.604, 19.704], [-0.33, 10.648, 19.707], [-2.893, 8.833, 19.707], [-5.457, 7.022, 19.707], [0.954, 6.115, 20.556], [-1.612, 4.3, 20.555], [3.518, 7.928, 20.556], [-0.756, 8.532, 20.556], [-3.322, 6.719, 20.556], [-5.884, 4.906, 20.556], [5.227, 5.51, 20.556], [2.663, 3.697, 20.556], [0.097, 1.882, 20.556], [1.809, 4.906, 21.411], [-0.757, 3.092, 21.412], [4.373, 6.719, 21.413], [0.099, 7.324, 21.412], [-2.468, 5.509, 21.41], [-5.03, 3.697, 21.412], [-1.61, 9.742, 21.414], [-4.175, 7.928, 21.412], [-6.741, 6.113, 21.414], [-0.329, 5.207, 22.26], [-2.894, 3.396, 22.26], [2.235, 7.021, 22.263], [-2.04, 7.627, 22.263], [-4.604, 5.812, 22.26], [0.524, 9.441, 22.263], [3.946, 4.603, 22.261], [1.382, 2.786, 22.264], [-1.183, 0.976, 22.263], [1.81, 4.906, 23.128], [-0.756, 3.09, 23.13], [4.373, 6.718, 23.131], [0.098, 7.325, 23.13], [-2.469, 5.509, 23.128], [-5.031, 3.698, 23.131], [-1.61, 9.742, 23.134], [-4.175, 7.927, 23.133], [-6.741, 6.113, 23.133], [0.955, 6.115, 24.058], [-1.613, 4.3, 24.058], [3.517, 7.928, 24.064], [-0.756, 8.532, 24.067], [-3.322, 6.718, 24.064], [-5.886, 4.905, 24.068], [5.228, 5.51, 24.068], [2.664, 3.697, 24.064], [0.097, 1.883, 24.067], [0.528, 3.998, 24.69], [-2.04, 2.182, 24.699], [3.093, 5.811, 24.696], [-1.186, 6.416, 24.69], [-3.751, 4.604, 24.696], [1.381, 8.234, 24.699], [-2.89, 8.834, 24.702], [-5.461, 7.021, 24.703], [-0.33, 10.647, 24.71]]}}], "notes_on_the_results": {"notes": ["the search could add or remove atoms at the chemical potentials given, as if from a reservoir, and the interface energy includes what that gained; had the two crystals been their only source, with pure elements left over, the same cells would give 2.64 J/m², or less if those elements reacted in turn"]}, "run_times": ["structure search with the learned potential PET-MAD, 3 runs (268 to 297 atoms): 1,292 to 1,998 s each on 16 vCPUs (AMD EPYC).", "r²SCAN relaxation in our DFT code (268 atoms): 316 s on 16 vCPUs (AMD EPYC).", "r²SCAN single point in our DFT code (268 atoms): 1,083 s on 60 vCPUs (AMD EPYC)."]}